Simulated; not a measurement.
{"formula": "RhS2", "space_group": "Pa-3", "property": "magnetic ordering temperature, exchange couplings and magnons", "method": {"name": "r²SCAN linear response, with a classical Monte Carlo", "program": "The DFT code and UppASD 6.0.2"}, "notes": ["The spins are turned slightly, with all the electrons free to relax, and the energy is mapped on E = −Σ J e·e over pairs of unit vectors, so a positive J favours parallel spins.", "The model leaves out anisotropy, which can hold a collinear order against a small gain.", "The Curie–Weiss temperature is much rougher than an ordering temperature, and can have the wrong sign where couplings compete.", "A coupling's neighbours are the number of such pairs that an atom of its first site has, on average.", "The remaining notes are on the crystal's structure and ground state.", "A real form can lie above another if it is made at high pressure or temperature. DFT can also misrank two forms, as r²SCAN puts rutile above anatase, and hcp Co above bcc."], "caution": "Some of these results are doubtful; see the notes after them.", "structure": {"cell": {"a": 5.739}, "sites": [["Rh", "4a", 0, 0, 0], ["S", "8c", 0.3926, 0.3926, 0.3926]], "relaxed_in": "r²SCAN", "starting_structure": "a calculated one from the Materials Project"}, "values": {"neel_temperature_K": null, "mean_field_temperature_K": null, "curie_weiss_temperature_K": 74, "model_keeps_the_order": false, "magnon_bandwidth_meV": null, "mean_spins_with_what_they_induce_μB": {"Rh": 0.5}, "chief_couplings": [{"pair": "Rh–Rh", "distance_Å": 4.06, "neighbours": 12, "spins": "33% opposed", "J_meV": 1.94}, {"pair": "Rh–Rh", "distance_Å": 5.74, "neighbours": 6, "spins": "33% opposed", "J_meV": 1.81}, {"pair": "Rh–Rh", "distance_Å": 7.03, "neighbours": 24, "spins": "67% opposed", "J_meV": {"from": -1.02, "to": -0.16}}, {"pair": "Rh–Rh", "distance_Å": 8.12, "neighbours": 2, "spins": "opposed", "J_meV": -0.74}, {"pair": "Rh–Rh", "distance_Å": 8.12, "neighbours": 4, "spins": "half opposed", "J_meV": -0.5}, {"pair": "Rh–Rh", "distance_Å": 8.12, "neighbours": 6, "spins": "67% opposed", "J_meV": -0.08}, {"pair": "Rh–Rh", "distance_Å": 9.07, "neighbours": 24, "spins": "33% opposed", "J_meV": {"from": -0.18, "to": 0.28}}, {"pair": "Rh–Rh", "distance_Å": 10.74, "neighbours": 48, "spins": "67% opposed", "J_meV": {"from": -0.14, "to": 0.17}}, {"pair": "Rh–Rh", "distance_Å": 12.83, "neighbours": 24, "spins": "33% opposed", "J_meV": {"from": -0.17, "to": 0.05}}]}, "ground_state": {"method": "r²SCAN", "program": "dft", "energy_above_hull_meV_per_atom": 91, "magnetic_order": "antiferromagnetic", "kind_of_order_is_decided_in_this_method": false}, "notes_on_the_results": {"notes": ["In this calculation it is a metal.", "All of one atom's couplings add up to: Rh +17.0 meV. In such a sum each counts as positive where it favours this order. The model fades them out between 12 and 24 Å, and each sum is of the faded ones, though the chief couplings are given whole. Pairs that the crystal's symmetry relates have different couplings in this order, which no Heisenberg model on a rigid lattice would give. One cause may be that the order strains the cell, so that the pairs' lengths differ from those listed by up to 0.02 Å. The couplings are therefore averaged, and then add up to: Rh +17.3 meV. In the model, parallel spins lie 0.89 meV per spin below this order, with the structure held.", "Cooled in UppASD, the model ends in another collinear order, 0.89 meV per spin below this order. That gain is 9.3% of the cooled state's energy. In that state the Rh–Rh pairs at 4.06 Å that are opposed in this order have a mean cosine of +1.00, and the Rh–Rh pairs at 7.03 Å that are opposed in this order have a mean cosine of +1.00. That is for the averaged couplings. With those that were calculated, a small turn lowers this order's energy markedly, so a canted state or another order may lie lower.", "In a classical Monte Carlo (UppASD) the cooled state orders at 38 K, against 74 K in mean field. Since that state isn't the collinear order that was calculated, neither of its temperatures is given as a value. Couplings from small turns may not hold so far from the calculated order, so they suggest only that turning some spins would lower it. Moments this small change their size as they turn, which the model leaves out, so the temperatures may be wrong by a factor of two or more.", "The response is on a k-mesh of 216 points, with a smearing of 0.1 eV.", "A metal's distant couplings converge slowly. In our test on 142 metals of up to 16 atoms, by the force theorem, a k-mesh 1.5 times as fine, with the couplings faded out by 36 Å, changed the mean-field temperature by a median 1%. It changed those stiffnesses and magnon speeds that we would give as values by a median 3%, and one in ten by over 14%, and it reversed the order's stability against small turns in 9 of the metals.", "The remaining notes are on the crystal's structure and ground state.", "The crystal lies 91 meV per atom above another structure of this formula, one built by analogy with a form of IrS₂, in space group Pnma.", "The magnetic order is undecided, since the lowest states are too close to rank with confidence. DFT often gives a metal weak moments that the real one lacks, so this one's may not be real.", "In its magnetic order, a distortion strains the crystal by up to 0.3%, which is averaged out in the structure that is given.", "The ground state leaves out spin–orbit coupling, which is strong on Rh, and can change or remove the moments, and with them the order and any gap."]}, "run_times": {"this_property": ["r²SCAN single point (24 atoms, 48 k-points, spin-polarised, light settings): 12 s on 16 vCPUs (AMD EPYC).", "r²SCAN single point with exchange couplings (24 atoms, 216 k-points, spin-polarised): 4.7 min on 60 vCPUs (Intel Xeon).", "UppASD, classical Heisenberg Monte Carlo temperature scan with the model's ground state (8 spins and 4,880 couplings per cell, supercells of some thousands of spins): 5.2 min on 4 vCPUs (AMD EPYC).", "Together these used 5.1 vCPU-hours."]}}